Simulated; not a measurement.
{"material": "amorphous Zr₆₇Ti₃₃ oxide", "family": "optical oxide films and glasses", "design": {"base": "Zr", "second": "Ti", "second_percent": 33, "third": null, "third_percent": 0, "fourth": null, "fourth_percent": 0}, "nominal_atomic_percent": {"O": 66.67, "Ti": 11.0, "Zr": 22.33}, "method": "One cell of this glass, which learned potentials quenched from the melt and DFT then relaxed. One cell's values scatter about the glass's. Springs kept the hot anions from pairing. So fast a quench leaves more disorder than a real glass has, and the composition may really crystallise or unmix. VASP then calculated the cells in r²SCAN+rVV10 at one k-point, without spin. A cell counts as relaxed if no force is over 0.15 eV/Å. A learned potential proposes how the ions follow a strain or a field, and directions in which it slides are pinned. That can leave one cell's modulus a fifth too high. The moduli are Voigt's averages, an upper bound. Neighbours are counted within 1.32 times the cation's usual distance to its three nearest anions, and their means are over the cations. The mean bond length averages each kind of bond's median. The formation energy is from the elements' crystals and molecules, whose runs had their own cutoff and k-meshes, with no correction. The electrons' responses are plain r²SCAN's. The spectrum is of independent electrons on a finer mesh, with the empty bands raised by HSE06's shift. Tauc's line is fitted where α is 30,000 to 200,000 per cm, and no gap is given where it ends well below the cells' lowest transitions. The index is at 633 nm, from ε∞ in a finite field, with that spectrum's dispersion.", "check_against_measurements": {"summary": "Against measurements on dense films and bulk glasses of oxides and oxynitrides, this method's mean error, and its root-mean-square error in a change, were: density 1% low and 5% (45 cases); Young's modulus 18% low and 21% (29 cases); index 1% high and 3% (34 cases); dielectric constant κ 3% low and 37% (76 cases); Tauc gap 13% low and 23% (31 cases, and 1 with no value). Over amorphous materials of all sorts, they were 1% high and 2% for 50 bond lengths, and 1% high and 13% for 53 coordination numbers. No formation energy or thermal conductivity was compared.", "properties": {"density": {"bar": "met", "least_change_taken_as_resolved": "12%"}, "Young's modulus": {"bar": "missed, with an error in a change of 21% (23% among films), against a bar of 11% and 64% for predicting no change", "least_change_taken_as_resolved": "26%"}, "refractive index": {"bar": "missed, with an error in a change of 4.1% among films, against a bar of 3.5% and 19% for predicting no change", "least_change_taken_as_resolved": "7%"}, "dielectric constant κ": {"bar": "missed, with an error in a change of 37% (45% among films), against a bar of 15% and 90% for predicting no change", "least_change_taken_as_resolved": "57%"}, "Tauc gap": {"bar": "missed, with an error in a change of 23%, against a bar of 9% and 39% for predicting no change", "least_change_taken_as_resolved": "26%"}, "mean bond length": {"bar": "missed, with an error in a change of 2.7% among films, against a bar of 2% and 22% for predicting no change", "least_change_taken_as_resolved": "4%"}, "mean coordination number": {"bar": "missed, with an error in a change of 13% (15% among films), against a bar of 10% and 69% for predicting no change", "least_change_taken_as_resolved": "17%"}}}, "known_limit": "In the comparison with measurements, five of nine films with much La or Zr had a calculated κ of 1.6 to 1.8 times the measured one, though two of LaLuO₃ had a third too little. So a rise in κ that comes from adding either may not be real.", "atoms_in_the_cell": {"O": 66, "Ti": 11, "Zr": 22}, "density_g_per_cm3": 4.992, "youngs_modulus_gpa": 133.022, "mean_coordination": 6.273, "mean_bond_length_angstrom": 2.074, "formation_energy_ev_per_atom": -3.534, "static_dielectric_constant": 27.122, "refractive_index": 2.27, "tauc_gap_ev": 4.023, "bulk_modulus_gpa": 109.089, "shear_modulus_gpa": 51.29, "electronic_dielectric_constant": 4.925, "hse06_gap_between_levels_at_gamma_ev": 4.096, "failures": [], "structure_from_the_learned_potential": {"cubic_cell_side_angstrom": 10.627, "positions_angstrom": {"O": [[7.433, 10.048, 4.972], [6.063, 3.219, 6.34], [2.611, 6.138, 5.484], [6.589, 9.806, 2.389], [10.055, 10.044, 4.448], [0.483, 2.522, 6.685], [1.287, 5.658, 8.069], [0.549, 6.863, 1.226], [10.085, 4.516, 2.735], [2.101, 4.238, 3.572], [8.852, 3.017, 0.558], [3.202, 3.311, 5.829], [1.897, 10.469, 2.139], [6.101, 2.826, 1.03], [6.219, 10.3, 9.678], [1.676, 0.907, 4.498], [0.196, 7.878, 8.965], [5.24, 6.018, 5.258], [6.091, 7.645, 0.437], [8.296, 7.6, 4.445], [10.066, 2.053, 4.14], [4.383, 0.94, 4.845], [5.286, 7.674, 8.288], [3.227, 4.664, 0.88], [10.192, 1.595, 9.005], [0.26, 1.946, 1.707], [5.643, 0.918, 7.344], [7.269, 5.278, 0.456], [7.649, 5.083, 3.114], [2.677, 6.89, 9.939], [3.695, 8.756, 1.295], [0.894, 4.077, 10.586], [3.178, 1.003, 7.458], [8.257, 4.644, 5.587], [7.99, 6.859, 7.46], [9.576, 4.606, 8.147], [4.52, 9.189, 6.368], [2.236, 3.209, 8.247], [7.151, 2.44, 3.975], [10.234, 7.627, 6.515], [0.368, 7.174, 3.801], [1.76, 1.308, 10.094], [4.739, 3.756, 3.683], [3.439, 9.593, 9.279], [0.174, 5.405, 5.553], [8.277, 1.682, 6.491], [2.345, 8.121, 7.113], [8.807, 6.804, 9.754], [10.336, 9.31, 2.108], [6.898, 4.532, 8.711], [6.998, 9.397, 7.599], [5.304, 6.249, 2.531], [8.854, 0.667, 2.446], [2.156, 8.729, 4.504], [2.695, 6.584, 2.455], [9.302, 10.088, 7.22], [3.899, 5.131, 7.617], [7.547, 2.199, 9.04], [4.303, 0.716, 0.58], [8.409, 7.635, 1.811], [4.316, 3.051, 9.528], [3.095, 2.323, 1.999], [8.875, 9.846, 10.229], [1.088, 10.626, 6.98], [1.309, 9.152, 0.035], [4.895, 5.66, 9.95]], "Ti": [[1.374, 1.505, 8.111], [9.814, 6.426, 8.153], [7.23, 3.452, 10.37], [4.308, 2.625, 0.713], [2.566, 10.532, 0.319], [5.221, 9.767, 8.064], [0.028, 2.467, 10.603], [7.077, 6.372, 1.83], [0.221, 0.49, 2.948], [1.122, 7.348, 5.497], [2.023, 8.275, 9.009]], "Zr": [[2.875, 4.842, 9.405], [6.436, 4.35, 4.647], [8.82, 2.664, 2.726], [9.894, 8.235, 0.184], [3.714, 5.489, 3.841], [10.12, 0.875, 5.869], [4.178, 6.963, 6.762], [8.342, 8.55, 6.303], [6.727, 6.486, 9.256], [9.396, 5.829, 4.191], [2.811, 10.252, 5.82], [8.124, 0.215, 8.733], [5.524, 9.677, 0.819], [6.438, 1.078, 5.405], [4.334, 2.68, 7.481], [1.222, 5.023, 1.808], [3.076, 2.337, 3.957], [8.109, 3.55, 7.356], [1.546, 4.351, 6.559], [4.183, 6.724, 0.837], [1.584, 8.377, 2.413], [8.4, 9.354, 3.138]]}}, "structure_relaxed_by_dft": {"cubic_cell_side_angstrom": 10.609, "positions_angstrom": {"O": [[7.419, 10.006, 4.968], [6.068, 3.212, 6.329], [2.614, 6.132, 5.467], [6.557, 9.793, 2.404], [10.02, 10.017, 4.435], [0.505, 2.517, 6.668], [1.289, 5.689, 8.064], [0.557, 6.855, 1.218], [10.074, 4.506, 2.731], [2.094, 4.214, 3.566], [8.811, 3.033, 0.542], [3.207, 3.31, 5.816], [1.883, 10.48, 2.132], [6.077, 2.849, 1.067], [6.199, 10.287, 9.662], [1.645, 0.896, 4.523], [0.19, 7.906, 8.928], [5.234, 5.988, 5.245], [6.079, 7.646, 0.444], [8.272, 7.571, 4.434], [10.024, 2.04, 4.121], [4.364, 0.915, 4.829], [5.271, 7.658, 8.281], [3.263, 4.624, 0.891], [10.14, 1.613, 8.976], [0.224, 1.956, 1.687], [5.632, 0.913, 7.329], [7.256, 5.279, 0.454], [7.654, 5.05, 3.099], [2.675, 6.891, 9.946], [3.677, 8.744, 1.314], [0.902, 4.079, 10.572], [3.163, 1.034, 7.423], [8.248, 4.624, 5.577], [7.98, 6.845, 7.464], [9.587, 4.579, 8.127], [4.523, 9.16, 6.357], [2.238, 3.216, 8.257], [7.136, 2.416, 3.97], [10.215, 7.595, 6.482], [0.371, 7.157, 3.784], [1.729, 1.311, 10.068], [4.726, 3.718, 3.665], [3.446, 9.586, 9.258], [0.191, 5.38, 5.544], [8.27, 1.661, 6.49], [2.337, 8.129, 7.081], [8.832, 6.752, 9.751], [10.325, 9.295, 2.103], [6.896, 4.538, 8.689], [6.994, 9.371, 7.605], [5.306, 6.203, 2.53], [8.824, 0.659, 2.417], [2.153, 8.721, 4.476], [2.704, 6.556, 2.442], [9.296, 10.062, 7.199], [3.885, 5.124, 7.594], [7.494, 2.197, 9.027], [4.286, 0.735, 0.578], [8.399, 7.624, 1.795], [4.346, 3.055, 9.523], [3.049, 2.298, 1.995], [8.855, 9.825, 10.206], [1.083, 10.592, 7.006], [1.322, 9.138, 0.036], [4.896, 5.655, 9.926]], "Ti": [[1.389, 1.509, 8.094], [9.829, 6.402, 8.149], [7.171, 3.455, 10.34], [4.279, 2.687, 0.744], [2.553, 10.556, 0.343], [5.221, 9.726, 8.079], [10.604, 2.485, 10.564], [7.077, 6.358, 1.837], [0.188, 0.489, 2.929], [1.124, 7.334, 5.479], [2.015, 8.269, 8.996]], "Zr": [[2.894, 4.854, 9.39], [6.432, 4.321, 4.618], [8.788, 2.673, 2.7], [9.891, 8.224, 0.187], [3.711, 5.454, 3.83], [10.122, 0.871, 5.857], [4.179, 6.97, 6.727], [8.328, 8.534, 6.295], [6.736, 6.492, 9.244], [9.385, 5.816, 4.201], [2.799, 10.222, 5.82], [8.119, 0.228, 8.708], [5.494, 9.681, 0.831], [6.416, 1.051, 5.396], [4.351, 2.695, 7.473], [1.208, 5.009, 1.802], [3.054, 2.312, 3.954], [8.104, 3.536, 7.34], [1.564, 4.351, 6.564], [4.191, 6.715, 0.841], [1.606, 8.359, 2.401], [8.377, 9.333, 3.126]]}}, "run_times": ["melt and quench on the learned potential PET-MAD-S 1.6 (with VASP's single points, to correct its pressure), 6 runs (99 to 102 atoms): 5,709 to 6,135 s each on 4 vCPUs (Intel Xeon).", "r²SCAN+rVV10 relaxation in VASP, 6 runs (99 to 102 atoms): 321 to 2,216 s each on 16 vCPUs (AMD EPYC, Intel Xeon).", "r²SCAN response to a field in VASP, 4 runs (99 to 102 atoms): 1,593 to 2,811 s each on 16 vCPUs (AMD EPYC).", "r²SCAN+rVV10 force constants in VASP, 4 runs (99 to 102 atoms): 586 to 987 s each on 16 vCPUs (AMD EPYC, Intel Xeon).", "r²SCAN+rVV10 elastic constants in VASP, 6 runs (99 to 102 atoms): 744 to 1,284 s each on 16 vCPUs (AMD EPYC, Intel Xeon).", "HSE06 levels in VASP, 4 runs (99 to 102 atoms): 198 to 306 s each on 16 vCPUs (AMD EPYC).", "r²SCAN optical spectrum in VASP, 4 runs (99 to 102 atoms): 646 to 1,242 s each on 16 vCPUs (AMD EPYC)."]}